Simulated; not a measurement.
{"formula": "BiCuS2", "space_group": "R-3m", "property": "effective masses", "method": {"name": "r²SCAN+rVV10 without spin–orbit coupling or phonons, as the bare bands' conductivity masses, averaged over each edge's carriers at 300 K", "program": "Our DFT code and BoltzTraP2 26.3.1", "known_error": "Without spin–orbit coupling, masses in compounds of Tl, Pb, Bi, Po or At can be far off, and in our tests on two lead chalcogenides were about four times the measured ones or more."}, "notes": ["A carrier's mass is the harmonic mean over directions.", "The distance to the next band is the least at one k-point, among the states within 0.1 eV of the edge.", "Spin–orbit coupling on its heavy atoms can change the masses markedly.", "Coordinates of k are in the reciprocal axes of the conventional cell.", "The remaining notes are on the crystal's structure and ground state.", "r²SCAN+rVV10 puts Cu's and Ag's filled d levels too high, so such a compound's gap is typically 0.6 to 1.1 eV too narrow, and can close.", "With spin–orbit coupling a gap in r²SCAN+rVV10 is usually too narrow, so it needn't be nearer the real one than the gap without."], "caution": "Some of these results are doubtful; see the notes after them.", "values": {"electron_mass_mₑ": 0.29, "electron_masses_by_direction_mₑ": {"in the ab plane": 0.2, "along c": 2.4}, "electron_density_of_states_mass_mₑ": 0.43, "effective_density_of_conduction_states_at_300_K_per_cm3": 7e+18, "conduction_bottom_at": "Γ", "distance_to_the_next_conduction_band_eV": 1.21, "hole_mass_mₑ": 0.9, "hole_masses_by_direction_mₑ": {"in the ab plane": 1.6, "along c": 0.48}, "hole_density_of_states_mass_mₑ": 5.9, "effective_density_of_valence_states_at_300_K_per_cm3": 3.6e+20, "valence_top_at": "near k = (0.24, 0.24, 1.5)", "distance_to_the_next_valence_band_eV": 0.41}, "structure": {"cell": {"a": 4.152, "c": 21.468}, "sites": [["Bi", "3a", 0, 0, 0], ["Cu", "3b", 0, 0, 0.5], ["S", "6c", 0, 0, 0.4021]], "relaxed_in": "r²SCAN+rVV10", "starting_structure": "a calculated one from the Alexandria database"}, "ground_state": {"method": "r²SCAN+rVV10", "program": "our DFT code", "energy_above_hull_meV_per_atom": 130, "magnetic_order": "none"}, "repeats": [{"of": "a calculation of effective masses", "report": ["Carrier masses, on the structure that our DFT code relaxed, by BoltzTraP2 on VASP's bands in r²SCAN+rVV10 without spin–orbit coupling, whose gap is 1.08 eV. They are averaged over the carriers in all of a band edge's valleys at 300 K, with one relaxation time. Below, k is in the reciprocal axes of the conventional cell.", "Electrons, whose edge lies at Γ: 0.20 mₑ in the ab plane and 2.44 along c, with a harmonic mean of 0.29. Their density-of-states mass, with all bands and valleys, is 0.43 mₑ. At the edge's own wavevector, the next band lies 1.37 eV higher. Among the states within 0.1 eV of the edge, that vertical distance falls to about 1.22 eV.", "Holes, whose edge lies at a point near k = (0.23, 0.26, 1.46): 1.58 mₑ in the ab plane and 0.48 along c, with a harmonic mean of 0.90. Their density-of-states mass, with all bands and valleys, is 5.89 mₑ. At the edge's own wavevector, the next band lies 0.75 eV lower. Among the states within 0.1 eV of the edge, that vertical distance falls to about 0.41 eV.", "Each run chooses its own uniform k-mesh, which here has 500 points, so part of any difference from another run may be the mesh's."], "run_times": {"this_calculation": ["BoltzTraP2, band interpolation and Boltzmann transport (4 atoms, 3 bands, 793 irreducible k-points): 41 s on 4 vCPUs (Intel Xeon)."]}}], "notes_on_the_results": {"notes": ["HSE06 puts a band edge in another valley, so the masses may differ from these.", "The remaining notes are on the crystal's structure and ground state.", "The crystal lies 130 meV per atom above another structure of this formula, a measured one (COD 9003581) in space group Pnma."]}, "run_times": {"this_property": ["Our DFT code, r²SCAN+rVV10 single point with band energies, 7 runs (4 atoms, 108 k-points): from 5 s (bands at 1 k-point) to 11 s (bands at 320 k-points) on 4 vCPUs (Intel Xeon), summing to 60 s.", "BoltzTraP2, band interpolation and Boltzmann transport (4 atoms, 3 bands, 793 irreducible k-points): 41 s on 4 vCPUs (Intel Xeon).", "Together these used 6.7 vCPU-minutes."]}}